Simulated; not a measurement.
{"formula": "MgRh2IrB", "space_group": "P4/mmm", "property": "Bader charges", "method": {"name": "r²SCAN, with Bader's analysis of the density", "program": "our DFT code", "known_error": "In our tests on over 100 crystals, our DFT code's and VASP's mean charges of an element differed by 0.01 e in the median, and by about 0.3 e at most, in perchlorates, where our DFT code's match a calculation with all the electrons."}, "notes": ["A Bader charge is not an oxidation state: in a salt it's usually smaller, and in an alloy it also counts how the atoms share the space.", "Our own script averages the atoms' charges, and gives any maximum of the density on a bond between two like atoms of a non-metal or metalloid to those atoms.", "Electrons between the atoms, as in an electride, count as an atom's unless the density has a maximum there.", "The values leave out spin–orbit coupling."], "values": {"mean_charges_e": {"Mg": 1.64, "Rh": -0.43, "Ir": -0.81, "B": 0.03}, "mean_basin_volumes_Å3": {"Mg": 5.5, "Rh": 17.9, "Ir": 20.8, "B": 5.7}}, "structure": {"cell": {"a": 4.074, "c": 4.079}, "sites": [["Mg", "1a", 0, 0, 0], ["Rh", "2e", 0, 0.5, 0.5], ["Ir", "1c", 0.5, 0.5, 0], ["B", "1d", 0.5, 0.5, 0.5]], "relaxed_in": "r²SCAN", "starting_structure": "a calculated one from the Alexandria database"}, "ground_state": {"method": "r²SCAN", "program": "our DFT code", "energy_above_hull_meV_per_atom": 76, "magnetic_order": "none"}, "run_times": {"this_property": ["Our DFT code, r²SCAN single point with Bader charges (5 atoms, 1,296 k-points): 23 s on 4 vCPUs (Intel Xeon)."]}}